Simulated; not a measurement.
{"formula": "Ni2IrPdSi2", "space_group": "P4mm", "property": "electric field gradients and quadrupole couplings", "method": {"name": "r²SCAN", "program": "our DFT code", "known_error": "These runs use's own PAW data, which differ from the ground state's."}, "notes": ["The gradients are for atoms at rest. Vzz is the tensor's principal value of largest size. A coupling is the size of eQVzz/h, for the isotope's tabulated quadrupole moment Q (Stone, IAEA, INDC(NDS)-0833, 2021). A site's number counts its element's sites in the structure's order.", "Spin–orbit coupling is left out, which can move the gradients at and beside Ir. In our tests it moved some heavy elements' by next to nothing, and Bi's in Bi₂Se₃ by over half."], "caution": "Some of these results are doubtful; see the notes after them.", "structure": {"cell": {"a": 3.497, "c": 6.052}, "sites": [["Ni", "2c", 0.5, 0, 0], ["Ir", "1a", 0, 0, 0.3596], ["Pd", "1b", 0.5, 0.5, 0.6378], ["Si", "1a", 0, 0, 0.7519], ["Si", "1b", 0.5, 0.5, 0.248]], "relaxed_in": "r²SCAN", "starting_structure": "a calculated one from the Open Quantum Materials Database"}, "values": {"sites": {"Ni": {"Vzz_1e21_V_per_m2": 1.93, "asymmetry": 0.41, "isotope": "61Ni", "quadrupole_coupling_size_MHz": 7.57, "highest_NQR_line_MHz": 3.89}, "Ir": {"Vzz_1e21_V_per_m2": -15.7, "asymmetry": 0.0, "Vzz_axis": "along c (towards a neighbouring Si)", "isotope": "191Ir", "quadrupole_coupling_size_MHz": 310, "highest_NQR_line_MHz": 155}, "Pd": {"Vzz_1e21_V_per_m2": -4.73, "asymmetry": 0.0, "isotope": "105Pd", "quadrupole_coupling_size_MHz": 75.5, "highest_NQR_line_MHz": 22.6}, "Si1": {"Vzz_1e21_V_per_m2": -3.4, "asymmetry": 0.0}, "Si2": {"Vzz_1e21_V_per_m2": -1.12, "asymmetry": 0.0}}}, "ground_state": {"method": "r²SCAN", "program": "our DFT code", "energy_above_hull_meV_per_atom": 18, "magnetic_order": "none"}, "notes_on_the_results": {"notes": ["By Löwdin's projections in our DFT code, Ir's d orbitals hold 8.22 electrons, and dxy + dx²−y² − (dxz + dyz)/2 − dz² is +0.07, with z along the axis of Vzz. These counts move charge from anions to cations, so they compare only between sites with like neighbours, and to about 0.03 electron. A positive imbalance makes Vzz more positive, but uneven p orbitals, which aren't counted, often outweigh it.", "The gradient at Pd is what is left of large parts that cancel. In our repeats of gradients over 0.3 × 10²¹ V/m² that passed our other checks, our DFT code's and VASP's sizes differed by over a quarter at 3 of 36 sites of Pd.", "The gradient at Ir is less sure than the known error says.", "The gradient at Ni is less sure than the known error says. In our repeats of gradients over 0.3 × 10²¹ V/m² that passed our other checks, our DFT code's and VASP's sizes differed by over a quarter at 17 of 48 sites of Ni, against 4% of the sites of most other elements.", "At Ni, Pd, Si1 and Si2, a coarser mesh of k-points may change the gradient by up to a quarter, or by 0.04 × 10²¹ V/m² where it is small."]}, "run_times": {"this_property": ["Our DFT code, r²SCAN single point with electric field gradients (6 atoms, 5,202 k-points): 94 s on 4 vCPUs (Intel Xeon).", "Our DFT code, r²SCAN single point with electric field gradients on a coarser k-mesh as a check (6 atoms, 2,366 k-points): 23 s on 4 vCPUs (Intel Xeon).", "Our DFT code, r²SCAN single point (6 atoms, 1,152 k-points): 20 s on 4 vCPUs (AMD EPYC).", "Together these used 9.1 vCPU-minutes."]}}